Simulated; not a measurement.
{"formula": "RuS2", "space_group": "Pa-3", "property": "relaxed structure and ground state", "method": {"name": "r²SCAN", "program": "ABINIT 10.8.3", "in_general": "The crystal is relaxed with density functional theory in ABINIT, a plane-wave PAW code, using r²SCAN, a meta-GGA functional, with spin. DFT starts from a learned potential's guess (PET-MAD or PET-OMat) where that lies near the starting structure, and from the starting structure too where the guess goes far. A few collinear magnetic orders are tried wherever a moment survives, and the relaxation keeps the starting symmetry unless such an order lowers it. All this is at 0 K, for perfectly ordered crystals, without zero-point energy, spin–orbit coupling, a Hubbard U or long-range dispersion forces. ABINIT's PAW files are the JTH set, which was made with PBE."}, "values": {"volume_Å3_per_atom": 14.95, "density_g_per_cm3": 6.12, "formation_energy_eV_per_atom": -0.704, "band_gap_eV": 0.88, "least_direct_gap_eV": 1.15, "magnetic_order": "none"}, "structure": {"cell": {"a": 5.64}, "sites": [["Ru", "4a", 0, 0, 0], ["S", "8c", 0.388, 0.388, 0.388]], "relaxed_in": "r²SCAN", "starting_structure": "a measured one from the Crystallography Open Database", "before_relaxation": {"space_group": "Pa-3", "cell": {"a": 5.611}, "sites": [["Ru", "4a", 0, 0, 0], ["S", "8c", 0.3883, 0.3883, 0.3883]]}}, "measured": ["Measured at an unlisted temperature: a = 5.611 Å (Lutz et al., Acta Crystallographica C, 1990; COD 9016356). The relaxed volume is 1.6% larger. In the measured cell, the relaxed fractional coordinates put every atom within 0.01 Å of its measured place."], "notes_on_the_results": {"notes": ["Relaxed RuS₂: space group Pa-3, 12 atoms in the primitive cell, 14.95 Å³ per atom, 6.12 g/cm³", "Neighbours: Ru has 6 S at 2.36 Å [RuS₆ octahedron, angles 86 to 94°]. S has 1 S at 2.19 Å and 3 Ru at 2.36 Å. The shortest Ru–Ru distance is 3.99 Å.", "Formation energy: −0.704 eV per atom, from hcp Ru (space group P6_3/mmc) and orthorhombic S₈ (space group Fddd).", "Magnetism: no moments survive from a start with parallel spins.", "Band gap (r²SCAN): 0.88 eV, indirect, from a point near k = (0.45, 0, 0) to Γ. The least direct gap is 1.15 eV, at Γ. Here k is in the reciprocal axes of the conventional cell."]}, "run_times": {"this_calculation": ["ABINIT, r²SCAN single point, 3 runs (12 atoms): from 68 s (108 k-points) to 90 s (32 k-points, spin-polarised, light settings) on 16 vCPUs (AMD EPYC), summing to 3.9 min.", "The learned potential PET-OMat, finite-difference Hessian to precondition DFT's relaxation (12 atoms): 9 s on 4 vCPUs (AMD EPYC).", "ABINIT, r²SCAN relaxation (12 atoms, 54 k-points, 2 steps): 92 s on 16 vCPUs (AMD EPYC).", "ABINIT, r²SCAN single point with band energies (12 atoms, 108 k-points, bands at 79 k-points): 4.0 min on 16 vCPUs (AMD EPYC).", "Together these used 2.5 vCPU-hours."]}}